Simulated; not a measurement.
{"formula": "Ge0.75Pt0.25O2", "space_group": "P4_2/mnm", "property": "random alloy", "of": {"alloy": "Ge1-xPtxO2", "x": 0.25}, "method": {"name": "r²SCAN on a special quasirandom cell of 60 atoms, at 0 K and without the entropy of mixing; the gap is HSE06's without spin–orbit coupling, from that cell's highest filled level to its lowest empty one", "program": "The DFT code, and icet 4.0 for the arrangement", "known_error": "In our tests on nine compounds of Pd, Pt or Ir without moments, none an oxide, fluoride or chloride, HSE06 missed the measured gap by 0.3 eV on average, either way."}, "notes": ["The gap is that of one small arrangement, whose outermost levels may lie on a few atoms, so it can differ in a larger cell.", "Spin–orbit coupling is left out, which may narrow the gap.", "The distances are means over each shared site's 6 nearest atoms."], "caution": "Some of these results are doubtful; see the notes after them.", "structure": {"cell": {"a": 4.446, "c": 2.949}, "sites": [[{"Ge": 0.75, "Pt": 0.25}, "2a", 0, 0, 0], ["O", "4f", 0.3069, 0.3069, 0]], "relaxed_in": "r²SCAN", "starting_structure": "one between the relaxed GeO2 and PtO2, both begun in the structure of GeO2, which is a calculated one from the Materials Project"}, "values": {"band_gap_eV": 3.1, "mixing_energy_meV_per_atom": 2.8, "interaction_parameter_eV_per_shared_site": 0.045, "formation_energy_eV_per_atom": -1.507, "net_spin_moment_μB_per_atom": 0.0, "density_g_per_cm3": 7.7, "volume_Å3_per_atom": 9.72, "volume_above_vegards_law_percent": 0.3, "mean_nearest_neighbour_distances_Å": {"Ge–O": 1.9, "Pt–O": 1.98}}, "ground_state": {"method": "r²SCAN", "program": "dft", "energy_above_hull_meV_per_atom": 12}, "notes_on_the_results": {"notes": ["By a learned potential, PtO2 would distort in this structure and gain 26 meV per atom. Its energy and volume leave that out, while the alloy's cell was free to distort, so the mixing energy may be too low, and the departure from Vegard's law may be the distortion's.", "Among measured and predicted phases the hull is of GeO2 (P4_2/mnm) and PtO2 (Pnnm), and lies 9 meV per atom below the end members in this structure, from which the mixing energy is taken.", "Neither end member was found to have moments, and the cell was started with parallel spins on Pt. Another cell, which was started without spin, gave a mixing energy of 2.8 meV per atom, at x = 0.25. No other start was tried, so a lower state may exist.", "The cell ended with next to no moment.", "The structure is the supercell's average, in GeO2's symmetry, and the atoms lie up to 0.14 Å from its sites. A learned potential took the relaxation's first steps, and DFT finished it.", "The formation energy is relative to diamond Ge, fcc Pt and O₂ molecules."]}, "run_times": {"this_property": ["r²SCAN single point, 2 runs (6 atoms): 5 s (648 k-points) and 6 s (160 k-points, spin-polarised) on 4 vCPUs (AMD EPYC).", "r²SCAN relaxation (6 atoms, 160 k-points, 7 steps): 8 s on 4 vCPUs (AMD EPYC).", "r²SCAN single point with band energies, 2 runs (6 atoms, 160 k-points): 4 s (bands at 3 k-points) and 6 s (bands at 118 k-points) on 4 vCPUs (AMD EPYC).", "The learned potential PET-MAD, first guess at the structure, which DFT may not use (6 atoms): 12 s on 4 vCPUs (AMD EPYC).", "r²SCAN single point, 12 runs: from 5 s (6 atoms, 300 k-points, light settings) to 15 s (12 atoms, 160 k-points, spin-polarised, light settings) on 4 vCPUs (AMD EPYC), summing to 97 s.", "r²SCAN single point, 2 runs (60 atoms, 180 k-points): 2.9 to 3.0 min each on 16 vCPUs (AMD EPYC).", "r²SCAN relaxation (6 atoms, 512 k-points, 6 steps): 10 s on 4 vCPUs (AMD EPYC).", "r²SCAN relaxation, 3 runs (60 atoms, 80 k-points, 5 steps): from 2.1 min to 6.0 min (spin-polarised) on 16 vCPUs (AMD EPYC), summing to 12 min.", "r²SCAN single point with band energies, 3 runs (6 atoms, 648 k-points): from 7 s (bands at 29 k-points) to 11 s (bands at 301 k-points) on 4 vCPUs (AMD EPYC), summing to 25 s.", "r²SCAN single point with band energies, 3 runs: from 6 s (6 atoms, 648 k-points, bands at 955 k-points) to 1.7 min (60 atoms, 3×3×3 k-mesh, bands at 97 k-points) on 16 vCPUs (AMD EPYC), summing to 3.2 min.", "The learned potential PET-OMat, relaxations of the shaken end members, with the choice of their supercell (60 atoms): 48 s on 4 vCPUs (AMD EPYC).", "icet and the learned potential PET-OMat, search for a special quasirandom structure, and its relaxation to start DFT from (60 atoms): 50 s on 4 vCPUs (AMD EPYC).", "HSE06 single point with band energies (60 atoms, 3×3×3 k-mesh, bands at 4 k-points): 2.3 min on 32 vCPUs (AMD EPYC).", "Together these used 7.1 vCPU-hours.", "Its runs, timed or not, include those on its pure end members."]}}